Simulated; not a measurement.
{"formula": "LiTaSiO5", "space_group": "P2_1/c", "property": "electric field gradients and quadrupole couplings", "method": {"name": "r²SCAN", "program": "dft", "known_error": "In our tests on 74 crystals, 83 quadrupole couplings of various elements lay typically 10% from the measured ones, and within 25% four times in five, though small ones can be far off."}, "notes": ["The gradients are for atoms at rest. Vzz is the tensor's principal value of largest size. A coupling is the size of eQVzz/h, for the isotope's tabulated quadrupole moment Q (Stone, IAEA, INDC(NDS)-0833, 2021). A site's number counts its element's sites in the structure's order.", "Spin–orbit coupling is left out, which can move the gradients at and beside Ta. In our tests it moved some heavy elements' by next to nothing, and Bi's in Bi₂Se₃ by over half.", "The remaining notes are on the crystal's structure and ground state.", "In a wide-gap oxide of Ti, V, Nb, Ta, Mo or W, the gap in r²SCAN is typically 0 to 15% below the measured edge of absorption, by our tests."], "caution": "Some of these results are doubtful; see the notes after them.", "values": {"sites": {"Li": {"Vzz_1e21_V_per_m2": -0.091, "asymmetry": 0.61, "Vzz_axis": "at 24° to its shortest bond (to O)", "isotope": "7Li", "quadrupole_coupling_size_MHz": 0.088, "highest_NQR_line_MHz": 0.046}, "Ta": {"Vzz_1e21_V_per_m2": -9.19, "asymmetry": 0.78, "isotope": "181Ta", "quadrupole_coupling_size_MHz": 704, "highest_NQR_line_MHz": 141}, "Si": {"Vzz_1e21_V_per_m2": -1.09, "asymmetry": 0.24}, "O1": {"Vzz_1e21_V_per_m2": 5.61, "asymmetry": 0.31, "isotope": "17O", "quadrupole_coupling_size_MHz": 3.47, "highest_NQR_line_MHz": 1.02}, "O2": {"Vzz_1e21_V_per_m2": 5.3, "asymmetry": 0.06, "isotope": "17O", "quadrupole_coupling_size_MHz": 3.28, "highest_NQR_line_MHz": 0.984}, "O3": {"Vzz_1e21_V_per_m2": -1.49, "asymmetry": 0.87, "isotope": "17O", "quadrupole_coupling_size_MHz": 0.925, "highest_NQR_line_MHz": 0.25}, "O4": {"Vzz_1e21_V_per_m2": 5.86, "asymmetry": 0.15, "isotope": "17O", "quadrupole_coupling_size_MHz": 3.63, "highest_NQR_line_MHz": 1.08}, "O5": {"Vzz_1e21_V_per_m2": 5.74, "asymmetry": 0.34, "isotope": "17O", "quadrupole_coupling_size_MHz": 3.56, "highest_NQR_line_MHz": 1.04}}}, "structure": {"cell": {"a": 7.445, "b": 7.885, "c": 7.471, "beta": 119.45}, "sites": [["Li", "4e", 0.2509, 0.0672, 0.3081], ["Ta", "4e", 0.2484, 0.7395, 0.5083], ["Si", "4e", 0.2495, 0.11, 0.741], ["O", "4e", 0.0573, 0.2425, 0.6466], ["O", "4e", 0.2357, 0.5119, 0.4092], ["O", "4e", 0.2512, 0.6719, 0.7526], ["O", "4e", 0.258, 0.5079, 0.0671], ["O", "4e", 0.4446, 0.2386, 0.8525]], "relaxed_in": "r²SCAN", "starting_structure": "a measured one from the Crystallography Open Database"}, "ground_state": {"method": "r²SCAN", "program": "dft", "energy_above_hull_meV_per_atom": 0, "magnetic_order": "none"}, "notes_on_the_results": {"notes": ["Where the asymmetry is near 1, Vzz's sign and axis say little."]}, "run_times": {"this_property": ["r²SCAN single point with electric field gradients (32 atoms, 5×5×5 k-mesh): 11 s on 16 vCPUs (AMD EPYC)."]}}